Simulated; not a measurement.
{"formula": "BaMnO2Br", "space_group": "Cmcm", "property": "band gap", "method": {"name": "HSE06, without phonons or spin–orbit coupling", "program": "dft", "known_error": "In our tests on 44 magnetic insulators of 3d metals, HSE06 missed the measured gap, mostly an edge of absorption, by 0.7 eV on average, and was usually too wide."}, "notes": ["HSE06's band edges were sought on its k-mesh, at points where the ground state's bands lie at or near their edges, and where its own levels pointed to a narrower gap. So a place that symmetry doesn't fix is usually taken from those bands, and is only rough.", "Excitations within a partly filled d shell can absorb light far below this gap.", "Coordinates of k are in the reciprocal axes of the conventional cell.", "The remaining notes are on the crystal's structure and ground state.", "r²SCAN+U can choose the wrong magnetic order, or give one to a crystal that really has none."], "structure": {"cell": {"a": 6.019, "b": 13.29, "c": 5.529}, "sites": [["Ba", "4c", 0, 0.1175, 0.25], ["Mn", "4c", 0, 0.4948, 0.25], ["O", "8e", 0.286, 0, 0], ["Br", "4c", 0, 0.7359, 0.25]], "relaxed_in": "r²SCAN+U (U = 1.7 eV on Mn)", "starting_structure": "a calculated one from the Alexandria database"}, "values": {"band_gap_eV": 4.74, "gap_type": "indirect", "valence_top_at": "near k = (0.42, 0, 0.5)", "conduction_bottom_at": "Γ", "least_direct_gap_eV": 4.78, "least_direct_gap_at": "Γ", "sizes_of_the_largest_moments_within_atomic_spheres_μB": {"Mn": 3.23}}, "ground_state": {"method": "r²SCAN+U", "program": "dft", "energy_above_hull_meV_per_atom": 0, "band_gap_eV": 3.37, "magnetic_order": "antiferromagnetic"}, "run_times": {"this_property": ["HSE06 single point with band energies (10 atoms, 36 k-points, bands at 5 k-points, spin-polarised): 34 s on 16 vCPUs (Intel Xeon)."]}}